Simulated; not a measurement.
{"series": "on hydroxylated monoclinic HfO₂(-111), with 2.3 terminal OH and 2.3 bridging OH per nm²: SiMe₂L₂ binds at O–H and loses L as HL", "what_changes": "the ligand L", "about": "These values are gathered from the members' own records, and the series may have further members that aren't given here. A pair of members is compared in the methods that have both. The methods disagree on it if two put it in opposite orders, each by more than any stated margin, and it's otherwise too close to tell if one is within that margin. Signs are counted likewise. A percentage is null where the mean size is within the margin. Agreement between methods doesn't show that they're right.", "quantities": [{"quantity": "the largest rise on the whole way from the reactants to the products, any desorption included, in eV", "methods_and_checks": ["Plane-wave PAW DFT on slabs in VASP 6.6.1, with no zero-point terms. A learned potential proposed the structures, r²SCAN+rVV10 converged them, and any other method is a single point on those. This sort of step missed our check against measurements. Against 4 measured apparent activation energies, of silanes with silica's OH and of water with Al–CH₃, with zero-point terms added, r²SCAN+rVV10 was off by 0.27 eV on average (31% of their mean size), and too low in 2. On the same structures the error was 0.26 eV (30%) in HSE06-D3(BJ), 0.28 eV (33%) in rev-vdW-DF2, 0.48 eV (56%) in RPBE. Of 5 differences over 0.3 eV between those cases, r²SCAN+rVV10 had the right sign in 3, and was off by 0.45 eV (55%) on average. One reference was measured in supercritical CO₂, and one is our slope through two measured rates. No barrier of a metal precursor, or on a nitride, was checked. As a rough test of energies, one molecule's ligand exchanges in r²SCAN+rVV10 released this share of a whole cycle's measured heat, which includes the film's condensation: 72% for Al₂O₃. These checks, and any counts of repeated searches, are from calculations in our DFT code, another code. On our DFT code's structures for 81 cases, VASP's barriers and energies differed from that code's by a mean 0.016 eV in r²SCAN+rVV10 (1.4% of their mean size), by 0.009 eV or less in HSE06-D3(BJ) and RPBE (under 1%), and by 0.031 eV in rev-vdW-DF2 (3%). In the 38 quickest of 64 cases that were repeated whole, r²SCAN+rVV10's values differed by a median 0.013 eV (1%). But three of those searches ended with another path or site, and had values up to fourfold, or 1.5 eV, apart. RPBE has no dispersion term, so can put a state that dispersion binds, as it does a large adsorbed molecule, far too high. The methods' agreement is therefore also counted without it."], "members": [{"member": "Cl", "note": "Its own record lists a doubt. Its largest rise ends at a product far above its lowest. Its barrier is out of a deeper well, in which a ligand has passed to the surface. In its adsorbed state a bond of the gas is already over 20% longer.", "r²SCAN+rVV10": 1.9, "HSE06-D3(BJ)": 1.91, "rev-vdW-DF2": 1.66, "RPBE": 0.97}, {"member": "H", "note": "Its own record lists a doubt.", "r²SCAN+rVV10": 0.79, "HSE06-D3(BJ)": 0.9, "rev-vdW-DF2": 0.82, "RPBE": 1.38}], "agreement": {"margin": 0.03, "all methods but RPBE": {"on_each_member's_sign": {"agree": 2, "disagree": 0}, "on_each_pair's_order": {"agree": 1, "disagree": 0}}, "all methods": {"on_each_member's_sign": {"agree": 2, "disagree": 0}, "on_each_pair's_order": {"agree": 0, "disagree": 1}}, "HSE06-D3(BJ) against r²SCAN+rVV10": {"on_each_member's_sign": {"agree": 2, "disagree": 0}, "on_each_pair's_order": {"agree": 1, "disagree": 0}, "mean_difference": 0.06, "mean_absolute_difference_as_percent_of_the_mean_size": 4.5, "mean_absolute_difference_in_changes_between_members_as_percent_of_their_mean_size": 9.0}, "rev-vdW-DF2 against r²SCAN+rVV10": {"on_each_member's_sign": {"agree": 2, "disagree": 0}, "on_each_pair's_order": {"agree": 1, "disagree": 0}, "mean_difference": -0.105, "mean_absolute_difference_as_percent_of_the_mean_size": 10.0, "mean_absolute_difference_in_changes_between_members_as_percent_of_their_mean_size": 24.3}, "RPBE against r²SCAN+rVV10": {"on_each_member's_sign": {"agree": 2, "disagree": 0}, "on_each_pair's_order": {"agree": 0, "disagree": 1}, "mean_difference": -0.17, "mean_absolute_difference_as_percent_of_the_mean_size": 56.5, "mean_absolute_difference_in_changes_between_members_as_percent_of_their_mean_size": 136.9}}}, {"quantity": "the adsorption energy, in eV", "methods_and_checks": ["Plane-wave PAW DFT on slabs in VASP 6.6.1, with no zero-point terms. A learned potential proposed the structures, r²SCAN+rVV10 converged them, and any other method is a single point on those. This sort of step missed our check against measurements. Against 4 measured apparent activation energies, of silanes with silica's OH and of water with Al–CH₃, with zero-point terms added, r²SCAN+rVV10 was off by 0.27 eV on average (31% of their mean size), and too low in 2. On the same structures the error was 0.26 eV (30%) in HSE06-D3(BJ), 0.28 eV (33%) in rev-vdW-DF2, 0.48 eV (56%) in RPBE. Of 5 differences over 0.3 eV between those cases, r²SCAN+rVV10 had the right sign in 3, and was off by 0.45 eV (55%) on average. One reference was measured in supercritical CO₂, and one is our slope through two measured rates. No barrier of a metal precursor, or on a nitride, was checked. As a rough test of energies, one molecule's ligand exchanges in r²SCAN+rVV10 released this share of a whole cycle's measured heat, which includes the film's condensation: 72% for Al₂O₃. These checks, and any counts of repeated searches, are from calculations in our DFT code, another code. On our DFT code's structures for 81 cases, VASP's barriers and energies differed from that code's by a mean 0.016 eV in r²SCAN+rVV10 (1.4% of their mean size), by 0.009 eV or less in HSE06-D3(BJ) and RPBE (under 1%), and by 0.031 eV in rev-vdW-DF2 (3%). In the 38 quickest of 64 cases that were repeated whole, r²SCAN+rVV10's values differed by a median 0.013 eV (1%). But three of those searches ended with another path or site, and had values up to fourfold, or 1.5 eV, apart. RPBE has no dispersion term, so can put a state that dispersion binds, as it does a large adsorbed molecule, far too high. The methods' agreement is therefore also counted without it."], "members": [{"member": "Cl", "note": "Its own record lists a doubt. Its adsorbed state lies past the path's highest saddle, and isn't the one in which the gas first binds. Its largest rise ends at a product far above its lowest. Its barrier is out of a deeper well, in which a ligand has passed to the surface. In its adsorbed state a bond of the gas is already over 20% longer.", "r²SCAN+rVV10": -1.2, "HSE06-D3(BJ)": -1.33, "rev-vdW-DF2": -0.96, "RPBE": 0.37}, {"member": "H", "note": "Its own record lists a doubt.", "r²SCAN+rVV10": -0.74, "HSE06-D3(BJ)": -0.85, "rev-vdW-DF2": -0.64, "RPBE": 0.21}], "agreement": {"margin": 0.03, "all methods but RPBE": {"on_each_member's_sign": {"agree": 2, "disagree": 0}, "on_each_pair's_order": {"agree": 1, "disagree": 0}}, "all methods": {"on_each_member's_sign": {"agree": 0, "disagree": 2}, "on_each_pair's_order": {"agree": 0, "disagree": 1}}, "HSE06-D3(BJ) against r²SCAN+rVV10": {"on_each_member's_sign": {"agree": 2, "disagree": 0}, "on_each_pair's_order": {"agree": 1, "disagree": 0}, "mean_difference": -0.12, "mean_absolute_difference_as_percent_of_the_mean_size": 12.4, "mean_absolute_difference_in_changes_between_members_as_percent_of_their_mean_size": 4.3}, "rev-vdW-DF2 against r²SCAN+rVV10": {"on_each_member's_sign": {"agree": 2, "disagree": 0}, "on_each_pair's_order": {"agree": 1, "disagree": 0}, "mean_difference": 0.17, "mean_absolute_difference_as_percent_of_the_mean_size": 17.5, "mean_absolute_difference_in_changes_between_members_as_percent_of_their_mean_size": 30.4}, "RPBE against r²SCAN+rVV10": {"on_each_member's_sign": {"agree": 0, "disagree": 2}, "on_each_pair's_order": {"agree": 0, "disagree": 1}, "mean_difference": 1.26, "mean_absolute_difference_as_percent_of_the_mean_size": 129.9, "mean_absolute_difference_in_changes_between_members_as_percent_of_their_mean_size": 134.8}}}, {"quantity": "the reaction energy, in eV", "methods_and_checks": ["Plane-wave PAW DFT on slabs in VASP 6.6.1, with no zero-point terms. A learned potential proposed the structures, r²SCAN+rVV10 converged them, and any other method is a single point on those. This sort of step missed our check against measurements. Against 4 measured apparent activation energies, of silanes with silica's OH and of water with Al–CH₃, with zero-point terms added, r²SCAN+rVV10 was off by 0.27 eV on average (31% of their mean size), and too low in 2. On the same structures the error was 0.26 eV (30%) in HSE06-D3(BJ), 0.28 eV (33%) in rev-vdW-DF2, 0.48 eV (56%) in RPBE. Of 5 differences over 0.3 eV between those cases, r²SCAN+rVV10 had the right sign in 3, and was off by 0.45 eV (55%) on average. One reference was measured in supercritical CO₂, and one is our slope through two measured rates. No barrier of a metal precursor, or on a nitride, was checked. As a rough test of energies, one molecule's ligand exchanges in r²SCAN+rVV10 released this share of a whole cycle's measured heat, which includes the film's condensation: 72% for Al₂O₃. These checks, and any counts of repeated searches, are from calculations in our DFT code, another code. On our DFT code's structures for 81 cases, VASP's barriers and energies differed from that code's by a mean 0.016 eV in r²SCAN+rVV10 (1.4% of their mean size), by 0.009 eV or less in HSE06-D3(BJ) and RPBE (under 1%), and by 0.031 eV in rev-vdW-DF2 (3%). In the 38 quickest of 64 cases that were repeated whole, r²SCAN+rVV10's values differed by a median 0.013 eV (1%). But three of those searches ended with another path or site, and had values up to fourfold, or 1.5 eV, apart. RPBE has no dispersion term, so can put a state that dispersion binds, as it does a large adsorbed molecule, far too high. The methods' agreement is therefore also counted without it."], "members": [{"member": "Cl", "note": "Its own record lists a doubt. Its largest rise ends at a product far above its lowest. Its barrier is out of a deeper well, in which a ligand has passed to the surface. In its adsorbed state a bond of the gas is already over 20% longer.", "r²SCAN+rVV10": -0.86, "HSE06-D3(BJ)": -0.97, "rev-vdW-DF2": -0.71, "RPBE": 0.14}, {"member": "H", "note": "Its own record lists a doubt.", "r²SCAN+rVV10": -1.47, "HSE06-D3(BJ)": -1.48, "rev-vdW-DF2": -1.35, "RPBE": -0.65}], "agreement": {"margin": 0.03, "all methods but RPBE": {"on_each_member's_sign": {"agree": 2, "disagree": 0}, "on_each_pair's_order": {"agree": 1, "disagree": 0}}, "all methods": {"on_each_member's_sign": {"agree": 1, "disagree": 1}, "on_each_pair's_order": {"agree": 1, "disagree": 0}}, "HSE06-D3(BJ) against r²SCAN+rVV10": {"on_each_member's_sign": {"agree": 2, "disagree": 0}, "on_each_pair's_order": {"agree": 1, "disagree": 0}, "mean_difference": -0.06, "mean_absolute_difference_as_percent_of_the_mean_size": 5.2, "mean_absolute_difference_in_changes_between_members_as_percent_of_their_mean_size": 16.4}, "rev-vdW-DF2 against r²SCAN+rVV10": {"on_each_member's_sign": {"agree": 2, "disagree": 0}, "on_each_pair's_order": {"agree": 1, "disagree": 0}, "mean_difference": 0.135, "mean_absolute_difference_as_percent_of_the_mean_size": 11.6, "mean_absolute_difference_in_changes_between_members_as_percent_of_their_mean_size": 4.9}, "RPBE against r²SCAN+rVV10": {"on_each_member's_sign": {"agree": 1, "disagree": 1}, "on_each_pair's_order": {"agree": 1, "disagree": 0}, "mean_difference": 0.91, "mean_absolute_difference_as_percent_of_the_mean_size": 78.1, "mean_absolute_difference_in_changes_between_members_as_percent_of_their_mean_size": 29.5}}}]}